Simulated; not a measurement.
{"formula": "V2IrB2", "space_group": "Pnnm", "property": "dilute substitutional solute", "of": {"solute": "Cr"}, "method": {"name": "r²SCAN supercell, relaxed in a fixed cell and corrected for its strain", "program": "dft", "known_error": "In pure non-magnetic metals, plain r²SCAN missed 22 measured heats of solution by 0.13 eV on average and up to 0.5, 32 changes of volume by 0.6 Å³ and up to 3.8, with transition metals' the worst, and 18 bindings with a vacancy by 0.07 eV and up to 0.2, and all three heats at saturation were 0.3 to 0.7 eV too high; no compound was checked."}, "notes": ["One atom of Cr took the place of one of V or Ir or B in a supercell of 80 atoms that repeats every 9.4 Å, and the atoms were relaxed in the fixed cell. Each of five unlike sites was calculated.", "An element's sites are numbered in the order in which the structure lists them.", "The values leave out spin–orbit coupling."], "values": {"replaces": "V", "site": ["V", "4g", 0.3153, 0.8677, 0], "heat_of_solution_from_its_element_eV": -0.12, "chemical_potential_of_the_replaced_atom_for_that_heat_from_its_element_eV": -1.17, "heat_of_solution_at_saturation_eV": 0.06, "change_of_volume_Å3_per_solute_atom": -0.4, "solute_moment_μB": 1.6}, "structure": {"cell": {"a": 7.134, "b": 9.226, "c": 3.074}, "sites": [["V", "4g", 0.0737, 0.1397, 0], ["V", "4g", 0.3153, 0.8677, 0], ["Ir", "4g", 0.1274, 0.6043, 0], ["B", "4g", 0.3755, 0.2678, 0], ["B", "4g", 0.3854, 0.4604, 0]], "relaxed_in": "r²SCAN", "starting_structure": "a calculated one from the Materials Project"}, "ground_state": {"method": "r²SCAN", "program": "dft", "energy_above_hull_meV_per_atom": 50, "magnetic_order": "none"}, "notes_on_the_results": {"notes": ["Its heat of solution on V2 is −0.12 eV, counted from antiferromagnetic bcc Cr (space group Im-3m), so dissolving it gives off heat. By these energies the host lies above a mixture of other phases, and so can't grow in equilibrium. The conditions that those would set stand in for its growth, with a chemical potential, counted from the element at 0 K, of −1.17 eV for V. The heat would be −0.08 eV on Ir, −0.05 eV on V1, 2.77 eV on B1 and 3.15 eV on B2. At saturation the heat on V2 is 0.06 eV, with chemical potentials, counted from the elements at 0 K, of −0.18 eV for Cr and −1.17 eV for V, in equilibrium with solid VB from the Materials Project and solid CrB from the Materials Project. The higher the heat at saturation, the less dissolves. The host lies 50 meV per atom above its competing phases of other formulas, and is taken as level with them for the chemical potentials, which is a convention: setting them by the host and some of those phases could move a heat by many times that much. r²SCAN puts the magnetic metal Cr too low in energy beside many of its compounds, so a heat that is counted from it may be some tenths of an eV too high, above all where the solute loses its moment.", "With the Cr on V2, relaxing moves the nearest atoms: 5 B by between 0.04 Å inwards and 0.14 Å outwards. The Cr ends 0.06 Å off the site, and as nearest neighbours has 5 B at 2.17 to 2.74 Å, 5 Ir at 2.67 to 2.73 Å and 1 V at 2.71 Å. By the cell's stress and the host's bulk modulus, each atom of Cr would shrink the crystal by 0.4 Å³, or 3% of a mean atom's volume. The solute is set against the supercell relaxed without it, which lies 0.05 eV under the undistorted crystal. The Cr has a moment of 1.63 μB. A real solute's may fluctuate or be screened, which this calculation can't show, and its size and heat depend on it. The cell has a net moment of 1.42 μB, along the solute's. The host's largest moments, up to 0.13 μB, are on 2 V at 2.7 Å and 1 V at 3.6 Å from the solute's site.", "On Ir the Cr would change the volume by −3.1 Å³, has next to no moment, and has 3 B at 2.13 to 2.24 Å. On V1 it would change the volume by −0.9 Å³, has a moment of 0.93 μB, and has 7 B at 2.19 to 2.64 Å and 2 Ir at 2.64 Å. On B1 it would change the volume by +9.1 Å³, has next to no moment, and has 1 B at 2.08 Å, 2 Ir at 2.29 Å and 5 V at 2.32 to 2.40 Å. On B2 it would change the volume by +9.3 Å³, has next to no moment, and has 2 B at 2.11 Å, 6 V at 2.25 to 2.39 Å and 1 Ir at 2.29 Å.", "No site between the atoms was calculated. Each cell was relaxed again after the Cr had been pushed 0.3 Å off its place, so that no symmetry could hold it. That gained no more than 0.02 eV. A lower form may still have been missed. Zero-point motion and the entropy of vibrations are left out."]}, "run_times": {"this_property": ["Choice of a supercell: 3 s on 16 vCPUs (AMD EPYC).", "r²SCAN single point, 21 runs: from 18 s (20 atoms, 768 k-points) to 12 min (80 atoms, 192 k-points, spin-polarised) on 16 vCPUs, summing to 87 min.", "r²SCAN relaxation in a fixed cell, 26 runs (80 atoms, 3×3×3 k-mesh): from 62 s (5 steps) to 9.4 min (spin-polarised, 6 steps) on 16 vCPUs (Intel Xeon), summing to 1.9 h.", "Together these used 53 vCPU-hours.", "Its runs, timed or not, include those on the perfect crystal, but not any shared ones behind its elements' energies and its competing phases."]}}